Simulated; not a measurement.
{"molecule": "Zr(OMe)4(NCMe)", "what": "The cross section and rate for the ionisation of (acetonitrile)tetramethoxozirconium by electrons, with its polarisability, in the gas", "formula": "C6H15NO4Zr", "ligands": {"OMe": "methoxo", "NCMe": "acetonitrile"}, "about": "Each species is calculated as one molecule in vacuum, in its lowest form found. Molecules are chosen to fill series, and some have never been made.", "series": ["The ions of Zr(NCMe)X4, in the gas", "The ions of Zr(OMe)4L (L neutral), in the gas"], "method": {"structure": "The lowest form found of the neutral, a singlet, from starts that the learned potential OrbMol-v2 proposed. It was relaxed in ωB97X-D3(BJ), in PySCF.", "cross_section": "The binary-encounter-Bethe (BEB) model of Kim and Rudd (Phys. Rev. A 50, 3954), a formula with no fitted constant, on the binding and kinetic energies of Hartree–Fock orbitals from PySCF 2.15.1. Those are in def2-TZVP. The level with the largest share (96%) of the orbital that ωB97X-D3(BJ)'s ion lacks is moved to ωB97M-V's vertical ionisation energy, as is any that lies above that, and the others keep Hartree–Fock's energies, which are often too deep. The rates depend strongly on those levels, so they're rougher than the peak. It's the total over all the ions that a collision gives, but leaves out excitation followed by autoionisation. Orbitals of like energies are listed together. Atoms beyond Ne have that basis uncontracted, and SBKJC core potentials, after Huo and Kim (Chem. Phys. Lett. 319, 576). Ionisation from those cores is left out.", "on_G₀W₀'s_levels": "The same sum, on ωB97X-D3(BJ)'s orbitals in that basis, with their binding energies from PySCF's G₀W₀ (density-fitted, by analytic continuation), and with no level moved. Each estimates a band of the photoelectron spectrum, without spin–orbit coupling, though beyond about 20 eV a real band often breaks up into satellites. Levels that DFT puts deeper than 40 eV only keep DFT's energies, and are marked so. A level's make-up is Löwdin's, in the free atoms' orbitals.", "dipole_and_polarisability": "ωB97M-V without its VV10 term, in PySCF, with all electrons in x2c-TZVPPall and diffuse functions. The polarisability is the electronic part alone, from the dipole in small static fields."}, "checks_against_measurements": ["On 1 measured peak cross section of a transition metal's compound, BEB on Hartree–Fock's levels is off by 0.30 Å² (2.0%), but that is too few to judge. BEB on G₀W₀'s levels is off by 9.7%.", "The rates, and the cross sections away from the peak, aren't checked.", "On 23 measured first photoelectron bands of transition metals' compounds (mostly closed shells), G₀W₀ is off by a mean of 0.25 eV (2.6%) and at most 0.7 eV, which passes the limit of 5% that was set beforehand. Their deeper levels aren't checked.", "On 16 measured polarisabilities (of hydrides, halides, three metallocenes and OsO4), ωB97M-V is off by a mean of 0.31 Å³ (3.6%), which passes the limit of 6% that was set beforehand, as do its trends. It had no case like this one, so this counts as unchecked."], "vertical_ionisation_energy_eV": {"ωB97M-V": 8.91, "PBE0-D3(BJ)": 8.39, "r²SCAN-D4": 7.94, "B2GP-PLYP-D3(BJ)": 8.97}, "Hartree–Fock_orbitals_[binding_eV,kinetic_eV,electrons]": [[10.7, 54.7, 4, "moved to the ionisation energy"], [10.9, 54.0, 4], [11.4, 49.2, 4], [11.9, 45.9, 4], [13.8, 38.3, 4], [15.7, 48.3, 6], [15.8, 34.0, 6], [15.8, 39.2, 2], [16.3, 37.1, 8], [16.3, 50.5, 2], [17.5, 45.9, 2], [17.9, 26.7, 4], [19.9, 41.4, 2], [23.8, 43.5, 8], [29.1, 38.3, 2], [34.2, 69.5, 6], [34.5, 61.6, 2], [35.0, 69.9, 2], [41.5, 42.1, 6], [68.3, 27.8, 2], [306.8, 436.0, 12], [424.7, 602.0, 2], [557.8, 794.4, 8]], "BEB_cross_section_Å²": {"10 eV": 0.264, "12 eV": 1.03, "15 eV": 3.18, "20 eV": 8.45, "30 eV": 17.2, "50 eV": 25.2, "70 eV": 27.6, "100 eV": 27.6, "200 eV": 22.8, "500 eV": 13.8, "1000 eV": 8.45}, "its_peak": {"eV": 84, "Å²": 27.9}, "BEB_rate_coefficient_for_Maxwellian_electrons_m³_per_s": {"kT = 2 eV": {"value": 6e-16, "with_the_methods'_highest_and_lowest_ionisation_energies": [5.9e-16, 9.1e-16]}, "kT = 3 eV": {"value": 4.7e-15, "with_the_methods'_highest_and_lowest_ionisation_energies": [4.7e-15, 6e-15]}, "kT = 5 eV": {"value": 3.1e-14, "with_the_methods'_highest_and_lowest_ionisation_energies": [3.1e-14, 3.6e-14]}, "kT = 10 eV": {"value": 1.7e-13, "with_the_methods'_highest_and_lowest_ionisation_energies": [1.7e-13, 1.8e-13]}}, "on_G₀W₀'s_levels": {"G₀W₀_levels_[binding_eV,kinetic_eV,electrons,make-up]": [[9.3, 58.1, 6, "77% O 2p"], [9.5, 57.6, 2, "76% O 2p"], [10.0, 51.5, 4, "65% O 2p"], [10.5, 47.7, 4, "54% O 2p"], [13.3, 39.7, 4, "47% N 2p, 40% C 2p"], [14.0, 52.5, 2, "30% O 2p, 23% C 2p"], [14.3, 47.1, 4, "42% O 2p, 33% C 2p"], [14.5, 40.3, 2, "40% C 2p, 32% O 2p"], [14.6, 33.5, 8, "48% C 2p, 24% H 1s"], [14.8, 36.6, 6, "41% C 2p, 29% O 2p"], [14.8, 52.1, 2, "53% O 2p, 23% C 2p"], [15.5, 45.3, 2, "38% N 2p, 21% C 2p"], [16.9, 27.4, 4, "63% C 2p, 26% H 1s"], [18.2, 40.8, 2, "53% C 2p"], [21.1, 45.4, 8, "35% C 2s, 32% H 1s"], [25.8, 39.8, 2, "47% C 2s, 24% C 2p"], [29.1, 69.5, 8, "53% O 2s"], [29.6, 65.0, 2, "29% O 2s, 22% N 2s"], [36.4, 41.1, 6, "91% Zr 4p"], [60.0, 27.8, 2, "96% Zr 4s", "DFT's"], [280.7, 435.5, 12, "99% C 1s", "DFT's"], [393.2, 601.3, 2, "99% N 1s", "DFT's"], [521.5, 793.8, 8, "100% O 1s", "DFT's"]], "BEB_cross_section_Å²": {"10 eV": 0.288, "12 eV": 1.83, "15 eV": 4.57, "20 eV": 11.3, "30 eV": 21.2, "50 eV": 29.8, "70 eV": 32.1, "100 eV": 31.7, "200 eV": 25.8, "500 eV": 15.5, "1000 eV": 9.45}, "its_peak": {"eV": 80, "Å²": 32.2}, "BEB_rate_coefficient_for_Maxwellian_electrons_m³_per_s": {"kT = 2 eV": 8.9e-16, "kT = 3 eV": 6.8e-15, "kT = 5 eV": 4.2e-14, "kT = 10 eV": 2.2e-13}, "agreement": "Its first level, at 9.19 eV, is 3% above ωB97M-V's vertical ionisation energy without its spin–orbit shift. Its peak is 16% above that on Hartree–Fock's levels, and its rate at kT = 3 eV is 43% above theirs."}, "in_ωB97M-V": {"dipole_moment_D": 7.47, "mean_polarisability_Å³": 21.6}, "atoms_in_ωB97X-D3(BJ)_Å": "Zr 0.000 0.000 0.000; C -0.509 2.457 -2.169; O -0.348 1.386 -1.301; H -0.983 3.315 -1.658; H 0.466 2.795 -2.568; H -1.148 2.177 -3.028; C 3.222 -0.598 0.234; O 1.949 -0.143 -0.078; H 3.725 -1.015 -0.659; H 3.193 -1.393 1.006; H 3.853 0.223 0.622; C -1.509 -2.800 -0.828; O -1.001 -1.512 -0.734; H -1.169 -3.294 -1.757; H -2.615 -2.791 -0.837; H -1.185 -3.429 0.025; C -1.068 0.901 2.975; O -0.726 0.791 1.634; H -0.561 1.764 3.445; H -0.784 -0.007 3.544; H -2.158 1.044 3.096; C 0.893 -3.678 3.473; C 0.650 -2.630 2.483; N 0.458 -1.810 1.707; H 1.970 -3.891 3.530; H 0.357 -4.593 3.183; H 0.536 -3.346 4.458", "run_times": ["ωB97X-D3(BJ) relaxations of a neutral species, with its vibrations, and its single points in four functionals and with spin–orbit coupling, and its ions at that structure, its Hartree–Fock orbitals and its dipole in small fields, in PySCF (27 atoms): 2,132 s on 16 vCPUs (Intel Xeon).", "ωB97X-D3(BJ) single points of a neutral and its cation, with the neutral's Hartree–Fock orbitals and G0W0 levels, in PySCF (27 atoms): 312 s on 16 vCPUs (Intel Xeon)."]}